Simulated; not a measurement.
{"formula": "SrZnOS", "space_group": "Pca2_1", "property": "refractive index and optical absorption", "method": {"name": "r²SCAN by independent particles, moved to HSE06's gap, without excitons, local fields, phonons or spin–orbit coupling", "program": "dft", "known_error": "In our tests on 54 crystals with direct gaps over 1.2 eV, it missed the refractive index measured below the gap by 3% on average, while Abbe numbers were about a quarter too high, and absorption near the edge was often only half the measured."}, "notes": ["The onsets share the error of HSE06's gap. In our tests on 150 semiconductors to which it gave 1 to 4 eV, HSE06 missed the measured gap by 0.3 eV on average, and was up to about 1 eV too narrow in ionic ones.", "The remaining notes are on the crystal's structure and ground state.", "The gap in r²SCAN is typically 20 to 30% too narrow, by our tests."], "structure": {"cell": {"a": 6.036, "b": 8.904, "c": 5.818}, "sites": [["Sr", "4a", 0.0027, 0.179, 0], ["Zn", "4a", 0.0966, 0.5731, 0.0677], ["O", "4a", 0.1089, 0.5619, 0.4135], ["S", "4a", 0.0013, 0.1667, 0.5012]], "relaxed_in": "r²SCAN", "starting_structure": "a calculated one from the Open Quantum Materials Database"}, "values": {"refractive_index_at_long_wavelengths": 2.01, "electronic_permittivity": 4.05, "refractive_index_at_589_nm": 2.08, "refractive_index_at_589_nm_by_polarisation": {"along a": 2.05, "along b": 2.11, "along c": 2.07}, "birefringence_at_long_wavelengths": 0.048, "birefringence_at_589_nm": 0.055, "abbe_number": 21, "onset_of_direct_absorption_at_1_per_μm_eV": 3.56, "onset_above_band_gap_eV": 0.06, "onset_of_direct_absorption_at_10_per_μm_eV": 4.42, "direct_absorption_at_589_nm_per_μm": 0, "efficiency_of_an_ideal_solar_cell_0.5_μm_thick_by_direct_absorption_percent": 1.1}, "ground_state": {"method": "r²SCAN", "program": "dft", "energy_above_hull_meV_per_atom": 35, "magnetic_order": "none"}, "notes_on_the_results": {"notes": ["Every transition is moved up by 0.87 eV, which makes the least direct gap 3.50 eV, as in HSE06. That is also its band gap.", "The transition across r²SCAN's least direct gap, at Γ, is allowed: its Kane energy 2|p|²/m is 1.52 eV, as a mean over polarisations (4.6 along a, 0.00 along b and 0.00 along c). Another strong transition lies only 0.07 eV higher, and isn't counted.", "Some polarisation reaches 1 per μm at 3.52 eV, and at 3.60 eV all of them do, a spread of 0.09 eV. By axis, it is first reached at 3.52 eV along a, 3.57 eV along b and 3.60 eV along c.", "Up to 10 eV, the mean ε₂, smoothed by 0.1 eV, has a peak of 5.4 at 8.2 eV.", "The remaining notes are on the crystal's structure and ground state.", "The crystal lies 35 meV per atom above another structure of this formula, one from OQMD in space group P6_3mc."]}, "run_times": {"this_property": ["HSE06 single point (16 atoms, 32 k-points): 18 s on 16 vCPUs (AMD EPYC).", "r²SCAN single point with independent-particle optics (16 atoms, 72 k-points, 36-point k-mesh for the optics, 149 bands, k·p interpolation between the k-points): 4.2 min on 4 vCPUs (Intel Xeon).", "r²SCAN single point with independent-particle optics (16 atoms, 72 k-points, 1 k-point for the optics, 49 empty bands): 92 s on 4 vCPUs (Intel Xeon).", "Together these used 28 vCPU-minutes."]}}